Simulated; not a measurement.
{"formula": "TaW3", "space_group": "R-3m", "property": "orbital make-up of the electronic states", "method": {"name": "r²SCAN, with Löwdin's projections of the states", "program": "our DFT code", "known_error": "In our tests on 61 crystals, our DFT code and VASP agreed within 0.05 eV on a centre and 1 point on a share nine times in ten, but another choice of orbitals often changes a share by 10 to 60% of itself, and typically moves a centre by 0.1 eV, or by 0.3 for an early metal's d and 0.7 for a metal's p."}, "notes": ["Our DFT code projects the states on free atoms' orbitals, made orthogonal by Löwdin's method, and our own script averages over energy, so counts and shares are approximate.", "A shell's centre is the mean energy of the middle 80% of its filled states, over all its element's atoms, and its marks are the means around their 10% and 90% points. Its count includes its share of the bonds, so a formally empty shell has one too.", "Energies are from the Fermi level, and states are counted down to −17 eV. A shell may have gaps between its marks, so its centre is a mean and needn't be a level. Weight in a distant band can pull a mark far out, and the centre too.", "Densities of states are of both spins, and are converged to about 5%, except beside narrow peaks and in dips. Those at the Fermi level are averaged over about 0.1 eV, so beside a steep edge they take in its tail.", "The rest of the states lies in shells that aren't named, such as most elements' outer s, or in no orbital, as between the atoms. Most metals' empty p shells aren't projected on, so their neighbours' counts and shares take in part of that weight.", "These states are calculated without spin–orbit coupling, which would split Ta 5d and W 5d."], "caution": "The crystal's structure or ground state is in some doubt; see the notes after the results.", "values": {"filled_shells": {"Ta 5d": {"electrons_per_atom": 4.0, "centre_eV": -2.43, "lower_mark_eV": -4.9, "upper_mark_eV": -0.7}, "W 5d": {"electrons_per_atom": 4.9, "centre_eV": -2.65, "lower_mark_eV": -4.8, "upper_mark_eV": -0.9}}, "states_at_the_fermi_level_per_eV_per_atom": 0.32, "mean_states_per_eV_per_atom_in_ranges_from_the_fermi_level": {"−1.5 to 0 eV": 0.92, "−0.3 to 0 eV": 0.39, "0 to 0.3 eV": 0.32, "0 to 1.5 eV": 0.44}, "shares_at_the_fermi_level_percent": {"W 5d": 59, "Ta 5d": 17, "the rest": 24}, "states_at_the_fermi_level_per_eV_per_atom_of_its_element": {"Ta 5d": 0.22, "W 5d": 0.25}}, "structure": {"cell": {"a": 9.03, "c": 2.771}, "sites": [["Ta", "3a", 0, 0, 0], ["W", "9e", 0.5, 0, 0]], "relaxed_in": "r²SCAN", "starting_structure": "a calculated one from the Alexandria database"}, "ground_state": {"method": "r²SCAN", "program": "our DFT code", "energy_above_hull_meV_per_atom": 21, "magnetic_order": "none"}, "notes_on_the_results": {"notes": ["Within 1.5 eV of the Fermi level the density of states, per eV and atom and averaged over about 0.1 eV, is highest (1.55) at −1.45 eV. Within 1.5 eV of the Fermi level it is lowest (0.30) at +0.10 eV.", "The remaining notes are on the crystal's structure and ground state.", "Another structure of this formula, one from OQMD in space group Immm, lies 16 meV per atom below the crystal."]}, "run_times": {"this_property": ["Our DFT code, r²SCAN single point with density of states (4 atoms, 14×14×14 k-mesh, 25×25×25 k-mesh for the density of states): 15 s on 16 vCPUs (AMD EPYC)."]}}